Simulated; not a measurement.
{"formula": "MgCuAu6", "space_group": "P4/mmm", "property": "Bader charges", "method": {"name": "r²SCAN, with Bader's analysis of the density", "program": "our DFT code", "known_error": "In our tests on over 100 crystals, our DFT code's and VASP's mean charges of an element differed by 0.01 e in the median, and by about 0.3 e at most, in perchlorates, where our DFT code's match a calculation with all the electrons."}, "notes": ["Sites are numbered by element in the order of the structure's list, and are given only where an element's atoms differ by 0.05 e or more.", "A Bader charge is not an oxidation state: in a salt it's usually smaller, and in an alloy it also counts how the atoms share the space.", "Our own script averages the atoms' charges, and gives any maximum of the density on a bond between two like atoms of a non-metal or metalloid to those atoms.", "Electrons between the atoms, as in an electride, count as an atom's unless the density has a maximum there.", "The values leave out spin–orbit coupling."], "values": {"mean_charges_e": {"Mg": 1.65, "Cu": 0.4, "Au": -0.34}, "charges_of_unlike_sites_e": {"Au1": -0.55, "Au2": -0.15, "Au3": -0.34}, "mean_basin_volumes_Å3": {"Mg": 5.5, "Cu": 11.7, "Au": 19.4}}, "structure": {"cell": {"a": 4.048, "c": 8.145}, "sites": [["Mg", "1a", 0, 0, 0], ["Cu", "1b", 0, 0, 0.5], ["Au", "1c", 0.5, 0.5, 0], ["Au", "1d", 0.5, 0.5, 0.5], ["Au", "4i", 0, 0.5, 0.2548]], "relaxed_in": "r²SCAN", "starting_structure": "a calculated one from the Alexandria database"}, "ground_state": {"method": "r²SCAN", "program": "our DFT code", "energy_above_hull_meV_per_atom": 18, "magnetic_order": "none"}, "run_times": {"this_property": ["Our DFT code, r²SCAN single point with Bader charges (8 atoms, 648 k-points): 23 s on 4 vCPUs (AMD EPYC)."]}}